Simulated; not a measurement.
{"formula": "Y3Pt7Cu2", "space_group": "R-3m", "property": "Bader charges", "method": {"name": "r²SCAN, with Bader's analysis of the density", "program": "our DFT code", "known_error": "In our tests on over 100 crystals, our DFT code's and VASP's mean charges of an element differed by 0.01 e in the median, and by about 0.3 e at most, in perchlorates, where our DFT code's match a calculation with all the electrons."}, "notes": ["Sites are numbered by element in the order of the structure's list, and are given only where an element's atoms differ by 0.05 e or more.", "A Bader charge is not an oxidation state: in a salt it's usually smaller, and in an alloy it also counts how the atoms share the space.", "Our own script averages the atoms' charges, and gives any maximum of the density on a bond between two like atoms of a non-metal or metalloid to those atoms.", "Electrons between the atoms, as in an electride, count as an atom's unless the density has a maximum there.", "The values leave out spin–orbit coupling."], "structure": {"cell": {"a": 5.392, "c": 25.279}, "sites": [["Y", "3a", 0, 0, 0], ["Y", "6c", 0, 0, 0.139], ["Pt", "3b", 0, 0, 0.5], ["Pt", "18h", 0.1648, 0.8352, 0.2524], ["Cu", "6c", 0, 0, 0.3337]], "relaxed_in": "r²SCAN", "starting_structure": "a calculated one from the Alexandria database"}, "values": {"mean_charges_e": {"Y": 1.82, "Pt": -0.81, "Cu": 0.11}, "charges_of_unlike_sites_e": {"Y1": 1.86, "Y2": 1.8, "Pt1": -0.74, "Pt2": -0.82}, "mean_basin_volumes_Å3": {"Y": 15.0, "Pt": 20.4, "Cu": 12.4}}, "ground_state": {"method": "r²SCAN", "program": "our DFT code", "energy_above_hull_meV_per_atom": 31, "magnetic_order": "none"}, "run_times": {"this_property": ["Our DFT code, r²SCAN single point with Bader charges (12 atoms, 500 k-points): 45 s on 4 vCPUs (AMD EPYC)."]}}